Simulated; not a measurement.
{"formula": "Cs2Rb3KBr6", "space_group": "C2/m", "property": "orbital make-up of the electronic states", "method": {"name": "r²SCAN+rVV10, with Löwdin's projections of the states", "program": "our DFT code", "known_error": "In our tests on 61 crystals, our DFT code and VASP agreed within 0.05 eV on a centre and 1 point on a share nine times in ten, but another choice of orbitals often changes a share by 10 to 60% of itself, and typically moves a centre by 0.1 eV, or by 0.3 for an early metal's d and 0.7 for a metal's p."}, "notes": ["Our DFT code projects the states on free atoms' orbitals, made orthogonal by Löwdin's method, and our own script averages over energy, so counts and shares are approximate.", "A shell's centre is the mean energy of the middle 80% of its filled states, over all its element's atoms, and its marks are the means around their 10% and 90% points. Its count includes its share of the bonds, so a formally empty shell has one too.", "Energies are from the valence-band top, and states are counted down to −17 eV. A shell may have gaps between its marks, so its centre is a mean and needn't be a level. Weight in a distant band can pull a mark far out, and the centre too.", "The shares of the highest filled and the lowest empty state are means over any states that are degenerate with them. Those within 0.3 eV can differ, since a flatter band nearby can outweigh that state.", "The empty d shell of Cs isn't projected on, so the other atoms' shares take in part of that weight.", "These states are calculated without spin–orbit coupling, which would split Br 4p, Cs 5p and Rb 4p.", "The remaining notes are on the crystal's structure and ground state.", "The gap of a halide in r²SCAN+rVV10 is typically 25 to 35% too narrow, by our tests."], "caution": "Some of these results are doubtful; see the notes after them.", "values": {"filled_shells": {"Cs 5p": {"electrons_per_atom": 6.0, "centre_eV": -6.22, "lower_mark_eV": -6.3, "upper_mark_eV": -6.1}, "Rb 4p": {"electrons_per_atom": 6.0, "centre_eV": -8.73, "lower_mark_eV": -8.9, "upper_mark_eV": -8.6}, "K 3p": {"electrons_per_atom": 6.0, "centre_eV": -11.63, "lower_mark_eV": -11.8, "upper_mark_eV": -11.6}, "Br 4p": {"electrons_per_atom": 5.8, "centre_eV": -0.36, "lower_mark_eV": -0.7, "upper_mark_eV": -0.1}}, "shares_within_0.3_eV_of_the_valence_band_top_percent": {"Br 4p": 97, "the rest": 3}, "shares_within_0.3_eV_of_the_conduction_band_bottom_percent": {"Br 4p": 2, "the rest": 98}, "shares_of_the_highest_filled_state_percent": {"Br 4p": 98, "the rest": 2}, "shares_of_the_lowest_empty_state_percent": {"the rest": 100}}, "structure": {"cell": {"a": 21.357, "b": 4.888, "c": 9.842, "beta": 103.31}, "sites": [["Cs", "4i", 0.3346, 0, 0.1666], ["Rb", "2a", 0, 0, 0], ["Rb", "4i", 0.3318, 0, 0.6619], ["K", "2c", 0, 0, 0.5], ["Br", "4i", 0.163, 0, 0.0956], ["Br", "4i", 0.1626, 0, 0.5723], ["Br", "4i", 0.4956, 0, 0.7384]], "relaxed_in": "r²SCAN+rVV10", "starting_structure": "a calculated one from the Alexandria database"}, "ground_state": {"method": "r²SCAN+rVV10", "program": "our DFT code", "energy_above_hull_meV_per_atom": 26, "magnetic_order": "none"}, "notes_on_the_results": {"notes": ["The highest energy at which Cs 5p holds most of the states is −6.10 eV, and the next band begins 5.15 eV above that. The highest energy at which Rb 4p holds most of the states is −8.60 eV, and the next band begins 2.25 eV above that. The highest energy at which K 3p holds most of the states is −11.55 eV, and the next band begins 2.65 eV above that.", "The rest of the states lies in shells that aren't named, such as most elements' outer s, or in no orbital, as between the atoms. At the conduction-band bottom it is so large that the named shells are a poor description. Most metals' empty p shells aren't projected on, so their neighbours' counts and shares take in part of that weight."]}, "run_times": {"this_property": ["Our DFT code, r²SCAN+rVV10 single point with density of states (12 atoms, 108 k-points, 864-point k-mesh for the density of states): 86 s on 16 vCPUs (Intel Xeon)."]}}